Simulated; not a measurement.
{"formula": "BrF3", "space_group": "Cmc2_1", "property": "electric field gradients and quadrupole couplings", "method": {"name": "r²SCAN+rVV10", "program": "dft", "known_error": "In our tests on 74 crystals, 83 quadrupole couplings of various elements lay typically 10% from the measured ones, and within 25% four times in five, though small ones can be far off."}, "notes": ["The gradients are for atoms at rest. Vzz is the tensor's principal value of largest size. A coupling is the size of eQVzz/h, for the isotope's tabulated quadrupole moment Q (Stone, IAEA, INDC(NDS)-0833, 2021). A site's number counts its element's sites in the structure's order.", "The remaining notes are on the crystal's structure and ground state.", "The gap of a halide in r²SCAN+rVV10 is typically 25 to 35% too narrow, by our tests."], "structure": {"cell": {"a": 5.159, "b": 7.319, "c": 6.318}, "sites": [["Br", "4a", 0, 0.1582, 0], ["F", "4a", 0, 0.0805, 0.6562], ["F", "4a", 0, 0.2569, 0.2541], ["F", "4a", 0, 0.3847, 0.8897]], "relaxed_in": "r²SCAN+rVV10", "starting_structure": "a measured one from the Crystallography Open Database"}, "values": {"sites": {"Br": {"Vzz_1e21_V_per_m2": -158, "asymmetry": 0.08, "Vzz_axis": "along a", "isotope": "79Br", "quadrupole_coupling_size_MHz": 1178, "highest_NQR_line_MHz": 590}, "F1": {"Vzz_1e21_V_per_m2": 17.1, "asymmetry": 0.57}, "F2": {"Vzz_1e21_V_per_m2": 32.1, "asymmetry": 0.13}, "F3": {"Vzz_1e21_V_per_m2": 27.4, "asymmetry": 0.2}}}, "ground_state": {"method": "r²SCAN+rVV10", "program": "dft", "energy_above_hull_meV_per_atom": 0, "magnetic_order": "none"}, "notes_on_the_results": {"notes": ["By Löwdin's projections, Br's p orbital along the axis of Vzz holds 1.98 electrons, and the two across it 0.81 each on average. These counts move charge from anions to cations, so they compare only between sites with like neighbours, and to about 0.03 electron. In our tests such counts followed large changes of a gradient, but not always those of about 10%.", "The remaining notes are on the crystal's structure and ground state.", "Its volume ends 7% smaller than in the measured structure from which it began. The calculation leaves out thermal and zero-point expansion."]}, "run_times": {"this_property": ["r²SCAN+rVV10 single point with electric field gradients (8 atoms, 294 k-points): 11 s on 4 vCPUs (AMD EPYC).", "r²SCAN+rVV10 single point (8 atoms, 294 k-points): 18 s on 4 vCPUs (AMD EPYC).", "Together these used 1.9 vCPU-minutes."]}}